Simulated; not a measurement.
{"formula": "Mn2FeRu", "space_group": "F-43m", "property": "optical response and colour of a metal", "method": {"name": "r²SCAN", "program": "dft", "known_error": "In our tests on 21 metals, its reflectance near 633 nm missed the measured one by 4 percentage points in the median, but by 19 to 28 in copper, TiN and AuAl₂, and in an earlier test by 38 in VN."}, "notes": ["The spectrum is that of independent particles, without local fields or spin–orbit coupling. The free electrons' damping isn't calculated, but taken as 0.1 eV. The transitions between bands are smeared by 0.1 eV, and their lifetimes, which would smooth peaks and dips, are left out.", "A reflectance is a flat surface's at normal incidence, and the colour is that of its mirror reflection in daylight. They and ε are means over polarisations. The film is free-standing and has that mean ε, and the sunlight is AM1.5G. The sphere is far smaller than the wavelength, and a value for a range is a mean over photon energy.", "These are the figures of the magnetic order that is given, and can change much with that order. The plasma energy and colour can be far off if the moments are false. Its magnetic order, with its orbitals, has less symmetry than the structure, and so adds to any difference between polarisations. Domains, or warmth, would average that part out.", "The lowest plasmon is taken as the first energy at which ε₁ rises through zero with an ε₂ under 2, or under 5 if that zero is sharp. The strongest peak of energy loss can lie far higher. Over 8 eV ε₁ often grazes zero, so the plasmon can be many eV wide, and another zero could have counted. Its energy hasn't been tested against measurement.", "The remaining notes are on the crystal's structure and ground state.", "r²SCAN puts the magnetic metals Cr, Fe and Co too low in energy beside many of their compounds, so one that has been made can seem unstable, most of all where that element is among its competing phases.", "r²SCAN can give a metal moments that are too large, or that the real one lacks, and can choose the wrong order.", "r²SCAN's large moments on Mn made several metals' volumes over 5% too large in our tests."], "caution": "The crystal's structure or ground state is in some doubt; see the notes after the results.", "structure": {"cell": {"a": 6.017}, "sites": [["Mn", "4a", 0, 0, 0], ["Mn", "4c", 0.25, 0.25, 0.25], ["Fe", "4b", 0.5, 0.5, 0.5], ["Ru", "4d", 0.75, 0.75, 0.75]], "relaxed_in": "r²SCAN", "starting_structure": "a calculated one from the Alexandria database"}, "values": {"unscreened_plasma_energy_of_free_electrons_eV": 2.49, "polarisation_of_plasmon_and_onset": "in the direction in which the crystal conducts best", "lowest_plasmon_eV": 14.02, "interband_onset_eV": null, "reflectance_percent": {"450 nm": 57, "550 nm": 59, "633 nm": 58, "650 nm": 58}, "permittivity_at_633_nm": {"ε1": 1.1, "ε2": 27}, "interband_ε2": {"0.5 eV": 87, "0.75 eV": 62, "1 eV": 64, "1.25 eV": 42, "1.5 eV": 36, "2 eV": 27, "3 eV": 18, "5 eV": 8.1}, "colour_CIELAB": {"L*": 81, "a*": -1, "b*": 1, "C*": 2}, "sunlight_absorbed_by_an_opaque_piece_percent": 38, "daylight_through_a_10_nm_film_percent": 16, "width_of_hyperbolic_range_eV": null, "absorption_of_a_small_sphere_in_water_um2_per_um3": {"400 to 700 nm": 12, "700 to 1350 nm": 3.6}, "mean_interband_ε2_from_800_to_2500_nm": 57}, "ground_state": {"method": "r²SCAN", "program": "dft", "energy_above_hull_meV_per_atom": 108, "magnetic_order": "antiferromagnetic"}, "notes_on_the_results": {"notes": ["The free electrons' plasma energy is 2.49 eV (2.7 at 35° from c, 2.7 at 44° from b and 2.1 at 55° from c). The plasmon is given for light polarised in the direction in which the crystal conducts best. That polarisation's ε₁ first rises through zero at 0.22 eV, but with an ε₂ of 82 that is too damped to count as a plasmon. The lowest zero that is sharp, or has little loss, is the plasmon at 14.02 eV.", "Up to 8 eV, the mean ε₂ of the transitions between bands has a local peak of 87 at 0.5 eV. For light polarised in the direction in which the crystal conducts best, the ε₂ of the transitions between bands is already over 1 at 0.3 eV, the lowest energy that is looked at, so no onset is given. A clear window, in which it stays under 1 just above the plasmon, is looked for only where the plasmon lies under 5 eV.", "At 633 nm, by axis, ε is −0.97 + 26i at 35° from b, −0.97 + 26i at 45° from c and 5.3 + 30i at 55° from b.", "The absorption of a small sphere of it in water has no strong, clear peak between 0.5 and 5 eV, but rises to 65 μm² per μm³ by 5 eV. The sphere's plasmon needs ε₁ near −3.5 and a small ε₂.", "From 0.99 eV to 2.64 eV, ε₁ is negative for one polarisation and positive for another. But to count as hyperbolic it has to be larger in size than ε₂ in both, and no such range is 0.05 eV wide. Within that stretch it comes nearest at 1.24 eV, where ε is −10 + 46i at 35° from b and 17 + 36i at 55° from b.", "The order of its spins splits polarisations that the structure makes alike, so its contrast between polarisations and any hyperbolic range may owe something to that order, and aren't given as values.", "The remaining notes are on the crystal's structure and ground state.", "The crystal's relaxation moved far from the starting structure.", "The crystal's relaxation began in space group I-4m2 with 4 atoms in the primitive cell, and ended within 0.03 Å of the higher symmetry of space group F-43m.", "In its magnetic order, a distortion strains the crystal by up to 1.8% and shifts atoms by up to 0.03 Å, which is averaged out in the structure that is given."]}, "run_times": {"this_property": ["r²SCAN single point with independent-particle optics (8 atoms, 2,048 k-points, 138 bands, k·p interpolation between the k-points, spin-polarised): 2.5 min on 16 vCPUs (AMD EPYC)."]}}